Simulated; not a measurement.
{"formula": "Sr2MnBr6", "space_group": "P2_1/c", "property": "refractive index and optical absorption", "method": {"name": "r²SCAN+U+rVV10 by independent particles, moved to HSE06's gap, without excitons, local fields, phonons or spin–orbit coupling", "program": "dft", "known_error": "We have no test on magnets, and in our tests on 54 other crystals with direct gaps over 1.2 eV, it missed the refractive index measured below the gap by 3% on average."}, "notes": ["In a magnet one shift for all transitions is crude, and those within an ion's own shell, which colour many such crystals, are missing.", "The onsets share the error of HSE06's gap. We have no test on such salts of divalent manganese, and in our tests on ten ionic halides without moments, to which it gave 4 to 6 eV, HSE06 was 1.1 to 2.6 eV narrower than the measured band gap.", "Coordinates of k are in the reciprocal axes of the conventional cell.", "The remaining notes are on the crystal's structure and ground state.", "In our tests on five chlorides and bromides, the gap in r²SCAN with a U was up to 1.5 eV too narrow.", "r²SCAN+U+rVV10 can choose the wrong magnetic order, or give one to a crystal that really has none."], "values": {"refractive_index_at_long_wavelengths": 1.88, "electronic_permittivity": 3.53, "refractive_index_at_589_nm": 1.92, "refractive_index_at_589_nm_by_polarisation": {"along a": 1.91, "perpendicular to the ab plane": 1.92, "along b": 1.93}, "birefringence_at_long_wavelengths": 0.016, "birefringence_at_589_nm": 0.017, "abbe_number": 34, "onset_of_direct_absorption_at_1_per_μm_eV": 5.07, "onset_above_band_gap_eV": 0.3, "onset_of_direct_absorption_at_10_per_μm_eV": 5.8, "direct_absorption_at_589_nm_per_μm": 0, "efficiency_of_an_ideal_solar_cell_0.5_μm_thick_by_direct_absorption_percent": 0.0}, "structure": {"cell": {"a": 6.834, "b": 7.881, "c": 11.893, "beta": 124.05}, "sites": [["Sr", "4e", 0.2878, 0.1105, 0.7466], ["Mn", "2a", 0, 0, 0], ["Br", "4e", 0.1347, 0.0288, 0.2549], ["Br", "4e", 0.2187, 0.6925, 0.0566], ["Br", "4e", 0.3862, 0.1714, 0.0583]], "relaxed_in": "r²SCAN+U+rVV10 (U = 1.7 eV on Mn)", "starting_structure": "a calculated one from the Alexandria database"}, "ground_state": {"method": "r²SCAN+U+rVV10", "program": "dft", "energy_above_hull_meV_per_atom": 0, "magnetic_order": "antiferromagnetic"}, "notes_on_the_results": {"notes": ["Every transition is moved up by 0.73 eV, which makes the least direct gap 4.81 eV, as in HSE06. The band gap in HSE06 is 4.77 eV, and without phonons nothing is absorbed between the two.", "The transition across r²SCAN+U+rVV10's least direct gap, at the zone-boundary point k = (0.5, 0, −0.5), is weak: its Kane energy 2|p|²/m is 0.05 eV, as a mean over polarisations. The first transition at that point whose mean Kane energy is 1 eV or more lies 1.67 eV higher.", "The polarisations' onsets lie close together: their spread, from where one reaches 1 per μm to where all do, is 0.04 eV.", "Up to 12 eV, the mean ε₂, smoothed by 0.1 eV, has a peak of 7.0 at 8.0 eV."]}, "run_times": {"this_property": ["HSE06 single point with band energies (18 atoms, 12 k-points, bands at 8 k-points, spin-polarised): 48 s on 16 vCPUs (AMD EPYC).", "r²SCAN+U+rVV10 single point with independent-particle optics (18 atoms, 72 k-points, 36-point k-mesh for the optics, 201 bands, k·p interpolation between the k-points, spin-polarised): 2.0 min on 16 vCPUs (Intel Xeon).", "r²SCAN+U+rVV10 single point with independent-particle optics (18 atoms, 72 k-points, 1 k-point for the optics, 76 empty bands, spin-polarised): 93 s on 16 vCPUs (Intel Xeon).", "Together these used 69 vCPU-minutes."]}}